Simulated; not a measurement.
{"property": "binding of a point defect to a dislocation", "host": "C", "host_structure": "diamond-cubic", "dislocation": "Frank partial of interstitial type", "burgers_vector": "1/3⟨111⟩, 2.06 Å long", "line": "⟨110⟩", "fault_plane": "{111}", "form": "5/7 ring, with every atom fourfold (rings as seen along the line)", "defect": "Si in place of C", "series": ["Substitutes for C, and its vacancy, at the Frank partial of interstitial type in diamond, by defect", "Si in place of C at the dislocations of diamond, by dislocation", "Substitutional Si at the Frank partial of interstitial type in diamond-cubic elements, by host"], "definition": "The defect's energy in the perfect crystal less that at its best place found at the core, each over the same cell without it, so that a positive value means attraction. The defect is defined by the atoms added and removed, and may take any shape. The main value has the Fermi level at the middle of each method's own gap, and on each side the charge that HSE06 makes stable there, among those found. The cores' own bands keep their filling.", "cell": "A periodic cell of 624 atoms, 10.1 Å long along the line, has two straight dislocations of opposite sign, joined by a ribbon of extrinsic stacking fault. Each lies 13 Å from the nearest other, and the cell was strained to cancel its mean stress, except along the line. One dislocation takes the defect.", "method": "Plane-wave PAW DFT in our DFT code, at 0 K, with no vibrations or spin–orbit coupling. Every run has a cutoff of 330 eV (the middle of its fade, and below the program's default for many elements) and Gaussian smearing of 0.01 eV. r²SCAN relaxed the structures, at its own lattice. The values in HSE06 and a dielectric-dependent r²SCAN hybrid (17.3% exact exchange, which is 1/ε∞ in r²SCAN) are single points on those. Each supercell's energy follows our DFT code's search for lower electronic states, magnetic ones included. The reference is a perfect supercell of 576 atoms with the same length along the line. Forces are under 0.02 eV/Å, at the k-point (¼, ¼, ¼). Charged cells have Kumagai and Oba's correction, with r²SCAN's static permittivity (a mean of 5.8), and the two cells are aligned by the potential at the atoms farthest from the cores. A charge counts only where our own test finds its carriers bound to the defect, and not spread through the cell or along a core. A carrier that only a hybrid's own relaxation would trap is missed.", "search": "At the core the learned potential PET-MAD made 65 relaxations, from unlike sites and from random leaps. At each charge of the main search another learned potential relaxed 45 starts. DFT relaxed 5 structures: the lowest of those and some sites picked for their strain or bonding. The perfect crystal was searched likewise, with 3 in DFT.", "known_errors": "This kind of calculation missed its small check against measurements. In Si, r²SCAN binds neutral O 44% and neutral B 90% more strongly than measured, and neutral Au 53% more weakly, though measurements average over sites. A weaker check of sites, mostly against images of nitride alloys, passed with 9 of 10: in eight cases in GaN, AlN and diamond (four from one experiment) r²SCAN puts the solute on the observed side of the core, as its size alone would, and in GaN it picks the dislocation that gathers more Al, but not the one that gathers more Mg. Binding energies in other hosts, and the charge levels, are unchecked. In 15 repeats, a cell with 1.8 times the atoms changed r²SCAN's binding by 0.025 eV (3%) on average, and by up to 0.08 eV (20%) for a charged dopant in GaAs. In 5, a longer line changed it by 0.016 eV (1%) on average. In 29 random cases, two searches from different seeds, one twice as wide and neither with exchanges of atoms, gave main values within 0.05 eV in 25. For a vacancy and an interstitial in SiC they differed by 0.6 and 0.7 eV (19 and 66%). In 6 cases the energy at some charge differed by over 0.1 eV, so the other charges and the levels are less sure. On 67 bindings in 14 semiconductors, r²SCAN in VASP differed by 0.024 eV (2%) on average, and at most by 0.18 eV (43%), for Cu in InP. That leaves out five in which VASP ended in another spin state, and those in which it gave no value. In 58 tests of r²SCAN, PBEsol and RPBE on small cells, these settings gave forces within 0.5% of those at 600 eV with the default cores.", "charge": {"at_the_core": 0, "in_the_perfect_crystal": 0}, "binding_energy_eV": {"r²SCAN": 3.38, "HSE06": 3.41, "dielectric-dependent r²SCAN hybrid": 3.43}, "agreement": "All find attraction. They span 0.05 eV, or 1% of their mean size.", "by_charge": {"+2": {"r²SCAN at the core": "not calculated", "r²SCAN in the perfect crystal": "leaves holes in a band"}, "0": {"r²SCAN at the core": "5 C at 1.73–2.14 Å, 0.0 μB", "r²SCAN in the perfect crystal": "4 C at 1.72 Å, 0.0 μB", "binding_eV": {"r²SCAN": 3.38, "HSE06": 3.41}}, "−2": {"r²SCAN at the core": "not calculated", "r²SCAN in the perfect crystal": "leaves electrons in a band"}}, "charge_levels": {"about": "Transitions between the charges that count, in eV above the perfect crystal's valence edge, so with no shallow, hydrogen-like ones. HSE06 has only the charges that r²SCAN makes stable in or near its gap, at the core or in the crystal. The core's are given only within the window in which the clean core stays neutral, as judged by the clean array's bands and by opening a bond to trap two carriers. Here it's narrowed by a deeper trap, which separate runs found by relaxing a guest's charged form without the guest.", "r²SCAN": {"crystal's_gap": 4.38, "in_the_perfect_crystal": "none found", "window": [0.14, 3.3], "at_the_core": "none found", "binding_eV_with_the_Fermi_level_at_the_window's_ends": [3.38, 3.38]}, "HSE06": {"crystal's_gap": 5.29, "in_the_perfect_crystal": "none found", "window": [0.15, 3.95], "at_the_core": "none found", "binding_eV_with_the_Fermi_level_at_the_window's_ends": [3.41, 3.41]}}, "by_place": {"about": "r²SCAN's binding at each unlike place that it relaxed, with the charge 0 there and in the perfect crystal.", "columns": ["x from the core's middle (Å)", "y", "the clean site's volume (% over the crystal's)", "nearest atoms", "binding (eV)"], "rows": [[-1.5, -0.1, 11.5, "5 C at 1.73–2.14 Å", 3.38], [-1.5, 1.5, 18.4, "4 C at 1.75–1.87 Å", 3.22], [-0.8, -0.8, 9.3, "4 C at 1.73–1.84 Å", 2.65], [4.9, -7.2, 0.1, "4 C at 1.71–1.73 Å", 0.1, "between the dislocations"], [2.3, -1.2, -14.4, "4 C at 1.66–1.70 Å", -2.72]]}, "structures_in_r²SCAN": {"about": "Of the main states. Atoms are given in Å from the guest, with z along the line, and at the core y normal to {111}. The crystal's nearest neighbours are 1.54 Å apart. A Löwdin charge depends on its basis, and suits only a comparison of the two places.", "clean_core": {"period_ang": 2.52, "in_5.03_ang_of_line": {"rings_of_3_4_5_or_7_atoms": {"5": 4, "7": 6}, "atoms_without_their_four_usual_neighbours": {}}, "shortest_and_longest_bonds_ang": {"C–C": [1.44, 1.8]}, "least_and_greatest_bond_angle_deg": [94, 130]}, "at_the_core": {"ang_from_the_core's_middle": 1.5, "side": "away from the extra half-plane (stretched)", "clean_site's_Voronoi_volume_percent_over_the_crystal's": 11.5, "clean_site's_neighbours": {"C": 4}, "electron's_potential_energy_at_the_clean_site_over_the_far_atoms'_eV": -0.42, "nearest_atoms": "5 C at 1.73–2.14 Å", "ang_off_its_site": 0.13, "host_atoms_that_moved_over_0.3_bonds": 0, "Lowdin_charge_e": 1.2, "moment_added_to_the_cell_muB": 0.0, "atoms": ["Si 0.00 0.00 0.00", "C 0.70 -0.87 -1.32", "C -1.69 -0.58 -0.14", "C 0.73 -0.75 1.48", "C 0.03 1.85 -0.26", "C 2.02 -0.22 -0.70", "C -0.08 -0.13 2.55", "C -0.10 -0.13 -2.56", "C -0.77 2.23 1.02", "C -2.34 -0.02 1.10", "C 2.43 0.66 0.74", "C -1.58 -2.19 -0.19", "C 0.69 -2.37 1.14", "C -2.34 -0.02 -1.43"]}, "in_the_perfect_crystal": {"nearest_atoms": "4 C at 1.72 Å", "ang_off_its_site": 0.0, "host_atoms_that_moved_over_0.3_bonds": 0, "Lowdin_charge_e": 1.27, "moment_added_to_the_cell_muB": 0.0, "relaxation_volume_from_the_cell's_pressure_ang3": 9.0, "atoms": ["Si 0.00 0.00 0.00", "C 0.81 -0.58 1.40", "C 0.81 -0.58 -1.40", "C -1.62 -0.58 0.00", "C 0.00 1.72 0.00", "C 0.01 -0.01 -2.56", "C 0.01 -0.01 2.56", "C -2.23 -0.01 -1.27", "C -2.23 -0.01 1.27", "C -0.74 2.10 -1.27", "C -0.74 2.10 1.27", "C 1.47 2.10 0.00", "C 2.22 -0.01 -1.29", "C 2.22 -0.01 1.29", "C -1.49 -2.09 0.00", "C 0.75 -2.09 1.29", "C 0.75 -2.09 -1.29"]}}, "run_times": ["r²SCAN relaxation of the host alone in the dipole's cell, with a search for lower electronic states, in our DFT code (624 atoms): 456 s on 8 vCPUs (AMD EPYC).", "a search of a defect's sites and shapes, with the learned potential PET-MAD, 2 runs (576 to 624 atoms): 312 to 424 s each on 16 vCPUs (AMD EPYC).", "r²SCAN relaxation of the defect in the dipole's cell, with a search for lower electronic states, in our DFT code, 5 runs (624 atoms): 16 s each on one H100.", "relaxations with a learned potential, and not DFT, 6 runs (576 to 624 atoms): 7 to 16 s each on one shared H100.", "HSE06 single point of the defect in the dipole's cell, with a search for lower electronic states, in our DFT code (624 atoms): 25 s on one H100.", "HSE06 single point of the host alone in the dipole's cell, with a search for lower electronic states, in our DFT code (624 atoms): 30 s on one H200.", "r²SCAN relaxation of carriers that the clean core traps, in the dipole's cell, with a search for lower electronic states, in our DFT code, 2 runs (624 atoms): 412 to 2,054 s each on 8 vCPUs (AMD EPYC).", "dielectric-dependent r²SCAN hybrid single point of the defect in the dipole's cell, with a search for lower electronic states, in our DFT code (624 atoms): 32 s on one H100.", "dielectric-dependent r²SCAN hybrid single point of the host alone in the dipole's cell, with a search for lower electronic states, in our DFT code (624 atoms): 30 s on one H200.", "r²SCAN relaxation of the host alone in the perfect supercell, with a search for lower electronic states, in our DFT code (576 atoms): 261 s on 8 vCPUs (AMD EPYC).", "r²SCAN relaxation of the defect in the perfect supercell, with a search for lower electronic states, in our DFT code, 3 runs (576 atoms): 13 to 17 s each on one H100.", "HSE06 single point of the defect in the perfect supercell, with a search for lower electronic states, in our DFT code (576 atoms): 23 s on one H100.", "HSE06 single point of the host alone in the perfect supercell, with a search for lower electronic states, in our DFT code (576 atoms): 25 s on one H200.", "dielectric-dependent r²SCAN hybrid single point of the defect in the perfect supercell, with a search for lower electronic states, in our DFT code (576 atoms): 28 s on one H100.", "dielectric-dependent r²SCAN hybrid single point of the host alone in the perfect supercell, with a search for lower electronic states, in our DFT code (576 atoms): 42 s on one H200."]}